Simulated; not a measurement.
{"formula": "SbP3O9", "space_group": "Cc", "property": "elastic stiffness", "method": {"name": "r²SCAN, from the stresses under strains of about 1% with the atoms relaxed, at 0 K", "program": "dft", "known_error": "In our tests of r²SCAN on semiconductors and insulators without moments, the bulk modulus was typically 6% from the measured one (167 crystals), and the shear modulus 4%, mostly too high (57)."}, "notes": ["The constants are the independent ones, in Voigt's notation, with x along a and y in the plane of a and b.", "The first three moduli are a polycrystal's, as Hill's means of Reuss's and Voigt's bounds, and they give the sound speeds and the Debye temperature. The hydrostatic bulk modulus is a single crystal's, in the limit of zero pressure. The minimum conductivity is Cahill's estimate of what vibrations alone would carry in the same solid fully disordered, at high temperature, and isn't the crystal's.", "An elastically stable crystal can still have unstable vibrations.", "The values leave out spin–orbit coupling.", "The remaining notes are on the crystal's structure and ground state.", "The gap in r²SCAN is typically 20 to 30% too narrow, by our tests."], "caution": "The crystal's structure or ground state is in some doubt; see the notes after the results.", "structure": {"cell": {"a": 13.938, "b": 6.595, "c": 10.267, "beta": 124.76}, "sites": [["Sb", "4a", 0, 0.2667, 0], ["P", "4a", 0.17, 0.1424, 0.8796], ["P", "4a", 0.2449, 0.4263, 0.736], ["P", "4a", 0.3437, 0.0611, 0.6758], ["O", "4a", 0.0614, 0.2432, 0.8481], ["O", "4a", 0.1601, 0.0357, 0.2872], ["O", "4a", 0.1215, 0.5066, 0.1158], ["O", "4a", 0.2504, 0.3171, 0.8776], ["O", "4a", 0.2647, 0.2514, 0.6465], ["O", "4a", 0.248, 0.1035, 0.0682], ["O", "4a", 0.3408, 0.5755, 0.8029], ["O", "4a", 0.402, 0.0038, 0.3461], ["O", "4a", 0.42, 0.1045, 0.6219]], "relaxed_in": "r²SCAN", "starting_structure": "a calculated one from the Alexandria database"}, "values": {"bulk_modulus_GPa": 43.7, "shear_modulus_GPa": 21.2, "young_modulus_GPa": 54.8, "poisson_ratio": 0.29, "elastically_stable": true, "elastic_constants_GPa": {"C11": 83.2, "C12": 23.9, "C13": 29.9, "C22": 55.7, "C23": 36.3, "C33": 91.3, "C44": 20.5, "C55": 32.2, "C66": 20.0, "C15": -5.3, "C25": 10.7, "C35": 10.3, "C46": 10.4}, "density_g_per_cm3": 3.07, "hydrostatic_bulk_modulus_GPa": 41.9, "bulk_modulus_bounds_GPa": [41.9, 45.6], "shear_modulus_bounds_GPa": [18.6, 23.9], "universal_anisotropy_index": 1.5, "bulk_over_shear_modulus": 2.06, "young_moduli_along_x_y_z_GPa": [66.2, 37.2, 63.9], "linear_compressibilities_along_x_y_z_per_TPa": [6.4, 13.5, 4.03], "longitudinal_sound_speed_km_per_s": 4.84, "transverse_sound_speed_km_per_s": 2.63, "mean_sound_speed_km_per_s": 2.93, "debye_temperature_K": 355, "minimum_lattice_thermal_conductivity_W_per_m_K": 0.93}, "ground_state": {"method": "r²SCAN", "program": "dft", "energy_above_hull_meV_per_atom": 0, "magnetic_order": "none"}, "notes_on_the_results": {"notes": ["The remaining notes are on the crystal's structure and ground state.", "The crystal's relaxation moved far from the starting structure."]}, "run_times": {"this_property": ["r²SCAN relaxation in a fixed cell for the elastic constants, 3 runs (26 atoms, 60 k-points): from 18 s (6 steps) to 45 s (8 steps) on 16 vCPUs (AMD EPYC), summing to 84 s.", "r²SCAN relaxation in a fixed cell for the elastic constants, 3 runs (26 atoms, 60 k-points): from 4 s (8 steps) to 6 s (9 steps) on one H100 GPU, summing to 15 s.", "r²SCAN relaxation in a fixed cell for the elastic constants, 3 runs (26 atoms, 60 k-points): from 2.0 min (7 steps) to 3.2 min (9 steps) on 4 vCPUs, summing to 7.8 min.", "Together these used 53 vCPU-minutes and 15 s of an H100."]}}